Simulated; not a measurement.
{"formula": "Y4RuAl", "space_group": "C2/c", "property": "relaxed structure and formation energy", "method": {"name": "r²SCAN", "program": "dft", "known_error": "On alloys and other crystals with few anions or none in our tests, it missed measured formation enthalpies by 0.05 eV per atom and volumes by 1.5% on average. Its competing phases and elements may have used any of our builds. Put on one zero, their energies agreed within 0.13 meV per atom in nine of ten, but about one magnetic run in fifty ended in another state."}, "notes": ["A learned potential took the relaxation's first steps, and DFT finished it. No distortion of lower symmetry was looked for, except any that an order of spins or orbitals brings, so the crystal may be unstable against one.", "The hull is built from a list of measured and predicted phases of these elements, in the same method. Most of those were relaxed by a learned potential and then loosely by DFT, which in a few left the potential's cell as it was.", "In our tests the cohesive energies of 22 transition metals missed by 0.4 eV per atom on average, and a compound carries its elements' errors in proportion.", "The states at the Fermi level are averaged over about 0.1 eV.", "A label such as Y1 counts that element's sites, in the structure's order.", "The formation energy is relative to hcp Y (ferromagnetic in r²SCAN, unlike the real metal; the moments lower that metal by about 40 meV per Y atom), hcp Ru and fcc Al.", "Our list of phases has no other structure of this formula, so none was compared."], "caution": "Some of these results are doubtful; see the notes after them.", "structure": {"cell": {"a": 8.908, "b": 13.271, "c": 6.167, "beta": 117.23}, "sites": [["Y", "8f", 0.1157, 0.174, 0.0774], ["Y", "8f", 0.2155, 0.4318, 0.3228], ["Ru", "4e", 0, 0.0007, 0.25], ["Al", "4e", 0, 0.6294, 0.25]], "relaxed_in": "r²SCAN", "before_relaxation": {"source": "a calculated one from the Alexandria database", "space_group": "C2/c", "cell": {"a": 8.913, "b": 13.259, "c": 6.142, "beta": 116.81}, "sites": [["Y", "8f", 0.1163, 0.1743, 0.0774], ["Y", "8f", 0.214, 0.4306, 0.3214], ["Ru", "4e", 0, 0.0003, 0.25], ["Al", "4e", 0, 0.6288, 0.25]]}}, "values": {"formation_energy_eV_per_atom": -0.3, "energy_above_hull_meV_per_atom": 60, "cohesive_energy_eV_per_atom": 4.69, "band_gap_eV": 0.0, "states_at_fermi_level_per_eV_per_atom": 0.89, "unenhanced_sommerfeld_coefficient_mJ_per_K2_per_mol_of_atoms": 2.09, "density_g_per_cm3": 4.96, "volume_Å3_per_atom": 27.01, "magnetic_order": "ferromagnetic", "kind_of_order_is_decided_in_this_method": false, "net_moment_μB_per_formula_unit": 0.35, "dimensions_of_bonding": 3, "is_polar": false, "nearest_neighbours_Å": {"Y–Ru": 2.84, "Y–Al": 3.14}, "neighbours": {"Y1": "2 Ru at 2.91 and 2.93 Å, 2 Al at 3.14 and 3.17 Å and 8 Y at 3.47 to 3.70 Å", "Y2": "2 Ru at 2.84 and 2.92 Å, 3 Al (1 at 3.16, 1 at 3.26 and 1 at 3.99 Å) and 8 Y at 3.47 to 3.70 Å", "Ru": "8 Y at 2.84 to 2.93 Å and 2 Ru at 3.08 Å", "Al": "10 Y (8 at 3.14 to 3.26 and 2 at 3.99 Å)"}, "lowest_mixture_of_other_formulas": [{"formula": "Y3Ru", "space_group": "Pnma", "share_of_atoms": 0.606, "formation_energy_eV_per_atom": -0.293, "structure_is_from": "the Materials Project"}, {"formula": "Y3Al2", "space_group": "I4/mcm", "share_of_atoms": 0.303, "formation_energy_eV_per_atom": -0.4, "structure_is_by_analogy": true}, {"formula": "Y2RuAl3", "space_group": "P6_3/mmc", "share_of_atoms": 0.091, "formation_energy_eV_per_atom": -0.673, "structure_is_by_analogy": true}], "energy_above_that_mixture_meV_per_atom": 60}, "notes_on_the_results": {"notes": ["The magnetic order is undecided, since a rougher run with opposed spins, which are slight within the atomic spheres, ended near or below parallel spins and wasn't followed up. DFT often gives a metal weak moments that the real one lacks, so this one's may not be real."]}, "run_times": {"relaxation_and_ground_state": ["The learned potential PET-MAD, first guess at the structure, which DFT may not use (12 atoms): 9 s on 4 vCPUs (AMD EPYC).", "r²SCAN single point, 2 runs (12 atoms): 22 s (96 k-points, light settings) and 61 s (36 k-points, spin-polarised) on 4 vCPUs (Intel Xeon).", "r²SCAN single point, 9 runs (12 atoms, spin-polarised): from 18 s (96 k-points, light settings) to 2.5 min (288 k-points) on 16 vCPUs, summing to 7.5 min.", "r²SCAN relaxation (12 atoms, 126 k-points, spin-polarised, 6 steps): 80 s on 16 vCPUs (Intel Xeon).", "r²SCAN single point with band energies (12 atoms, 288 k-points, bands at 215 k-points, spin-polarised): 2.3 min on 16 vCPUs (Intel Xeon).", "Together these used 3.1 vCPU-hours."]}}